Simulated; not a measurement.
{"formula": "NbRu", "space_group": "Pmma", "property": "Bader charges", "method": {"name": "r²SCAN, with Bader's analysis of the density", "program": "our DFT code", "known_error": "In our tests on over 100 crystals, our DFT code's and VASP's mean charges of an element differed by 0.01 e in the median, and by about 0.3 e at most, in perchlorates, where our DFT code's match a calculation with all the electrons."}, "notes": ["Sites are numbered by element in the order of the structure's list, and are given only where an element's atoms differ by 0.05 e or more.", "A Bader charge is not an oxidation state: in a salt it's usually smaller, and in an alloy it also counts how the atoms share the space.", "Our own script averages the atoms' charges, and gives any maximum of the density on a bond between two like atoms of a non-metal or metalloid to those atoms.", "Electrons between the atoms, as in an electride, count as an atom's unless the density has a maximum there."], "caution": "The crystal's structure or ground state is in some doubt; see the notes after the results.", "structure": {"cell": {"a": 13.636, "b": 3.066, "c": 4.535}, "sites": [["Nb", "2e", 0.25, 0, 0.182], ["Nb", "4i", 0.0752, 0, 0.692], ["Ru", "2f", 0.25, 0.5, 0.6769], ["Ru", "4j", 0.0943, 0.5, 0.1824]], "relaxed_in": "r²SCAN", "starting_structure": "a calculated one from the Open Quantum Materials Database"}, "values": {"mean_charges_e": {"Nb": 1.13, "Ru": -1.13}, "charges_of_unlike_sites_e": {"Nb1": 1.24, "Nb2": 1.08, "Ru1": -1.07, "Ru2": -1.17}, "mean_basin_volumes_Å3": {"Nb": 13.2, "Ru": 18.4}}, "ground_state": {"method": "r²SCAN", "program": "our DFT code", "energy_above_hull_meV_per_atom": 18, "magnetic_order": "antiferromagnetic"}, "notes_on_the_results": {"notes": ["The remaining notes are on the crystal's structure and ground state.", "The crystal lies 18 meV per atom above another structure of this formula, one built by analogy with a form of Nb₅VRu₆, in space group Immm.", "DFT often gives a metal weak moments that the real one lacks, so this one's may not be real."]}, "run_times": {"this_property": ["Our DFT code, r²SCAN single point with Bader charges (24 atoms, 234 k-points, spin-polarised): 2.0 min on 16 vCPUs (Intel Xeon)."]}}